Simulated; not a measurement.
{"formula": "K3NpO4(OH)2", "space_group": "Pccn", "property": "orbital make-up of the electronic states", "method": {"name": "r²SCAN, with Löwdin's projections of the states", "program": "our DFT code", "known_error": "In our tests on 61 crystals, our DFT code and VASP agreed within 0.05 eV on a centre and 1 point on a share nine times in ten, but another choice of orbitals often changes a share by 10 to 60% of itself, and typically moves a centre by 0.1 eV, or by 0.3 for an early metal's d and 0.7 for a metal's p."}, "notes": ["Our DFT code projects the states on free atoms' orbitals, made orthogonal by Löwdin's method, and our own script averages over energy, so counts and shares are approximate.", "A shell's centre is the mean energy of the middle 80% of its filled states, over all its element's atoms, and its marks are the means around their 10% and 90% points. Its count includes its share of the bonds, so a formally empty shell has one too.", "What a shell has below the lowest energy that is counted, as in the 2s bands of N, O and F, is left out, so its count can be short.", "Energies are from the valence-band top, and states are counted down to −12 eV, or −17 for K 3p. A shell may have gaps between its marks, so its centre is a mean and needn't be a level. Weight in a distant band can pull a mark far out, and the centre too.", "In reality the 5f states of Np are much changed by spin–orbit coupling and by correlation, which are left out, so their figures are only a rough guide.", "The shares of the highest filled and the lowest empty state are means over any states that are degenerate with them. Those within 0.3 eV can differ, since a flatter band nearby can outweigh that state.", "The rest of the states lies in shells that aren't named, such as most elements' outer s, or in no orbital, as between the atoms. Most metals' empty p shells aren't projected on, so their neighbours' counts and shares take in part of that weight.", "The d shell of Np is wide enough to take in part of the neighbours' states, so its weight in the filled states can be too high.", "The remaining notes are on the crystal's structure and ground state.", "Where empty 5f levels set the gap, that in r²SCAN can be far narrower than a hybrid functional's, and we haven't tested it against measurement.", "With spin–orbit coupling a gap in r²SCAN is usually too narrow, so it needn't be nearer the real one than the gap without."], "caution": "The crystal's structure or ground state is in some doubt; see the notes after the results.", "structure": {"cell": {"a": 9.95, "b": 10.878, "c": 6.636}, "sites": [["K", "4c", 0.25, 0.25, 0.0901], ["K", "8e", 0.0866, 0.6563, 0.0082], ["Np", "4a", 0, 0, 0], ["O", "8e", 0.0609, 0.1392, 0.853], ["O", "8e", 0.1225, 0.0615, 0.281], ["O", "8e", 0.1455, 0.5972, 0.4011], ["H", "8e", 0.2084, 0.0206, 0.2979]], "relaxed_in": "r²SCAN", "starting_structure": "a calculated one from the Materials Project"}, "values": {"filled_shells": {"K 3p": {"electrons_per_atom": 6.0, "centre_eV": -11.62, "lower_mark_eV": -11.8, "upper_mark_eV": -11.5}, "Np 6d": {"electrons_per_atom": 1.8, "centre_eV": -3.05, "lower_mark_eV": -4.8, "upper_mark_eV": -2.2}, "Np 5f": {"electrons_per_atom": 3.6, "centre_eV": -1.75, "lower_mark_eV": -2.8, "upper_mark_eV": -0.3}, "O 2p": {"electrons_per_atom": 4.7, "centre_eV": -1.92, "lower_mark_eV": -4.1, "upper_mark_eV": -0.4}, "H 1s": {"electrons_per_atom": 0.3, "centre_eV": -4.93, "lower_mark_eV": -5.2, "upper_mark_eV": -4.1}}, "shares_within_0.3_eV_of_the_valence_band_top_percent": {"O 2p": 73, "Np 5f": 18, "the rest": 8}, "shares_within_0.3_eV_of_the_conduction_band_bottom_percent": {"Np 5f": 100}, "shares_of_the_highest_filled_state_percent": {"O 2p": 72, "Np 5f": 20, "the rest": 8}, "shares_of_the_lowest_empty_state_percent": {"Np 5f": 100}}, "ground_state": {"method": "r²SCAN", "program": "our DFT code", "energy_above_hull_meV_per_atom": 0, "magnetic_order": "none"}, "notes_on_the_results": {"notes": ["The highest energy at which K 3p holds most of the states is −11.26 eV, and the next band begins 6.00 eV above that.", "The remaining notes are on the crystal's structure and ground state.", "The ground state's band edges weren't searched for again with spin–orbit coupling, so its gap with that may be too wide."]}, "run_times": {"this_property": ["Our DFT code, r²SCAN single point with density of states (48 atoms, 36 k-points, 270-point k-mesh for the density of states): 1.8 min on 16 vCPUs (AMD EPYC)."]}}